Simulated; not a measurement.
{"formula": "MgPtAuIn", "space_group": "P4mm", "property": "plasma frequency and Fermi velocity", "method": {"name": "r²SCAN", "program": "The DFT code and BoltzTraP2 26.3.1", "known_error": "In our tests on 28 metals, its plasma frequencies missed the measured ones by 13% in the median and were mostly too high, most of all in the magnets Fe and FeSn, at 1.7 and 2.6 times the measured."}, "notes": ["BoltzTraP2 interpolated the bands from 256 irreducible k-points. The sums over the Fermi surface are at 300 K, without spin–orbit coupling. The plasma frequency is Drude's, unscreened. All electrons are taken to have one mean free path λ, which isn't calculated. Correlations that make electrons heavier are left out."], "structure": {"cell": {"a": 3.321, "c": 6.387}, "sites": [["Mg", "1a", 0, 0, 0], ["Pt", "1b", 0.5, 0.5, 0.2321], ["Au", "1b", 0.5, 0.5, 0.756], ["In", "1a", 0, 0, 0.4769]], "relaxed_in": "r²SCAN", "starting_structure": "a calculated one from the Alexandria database"}, "values": {"plasma_frequency_eV": 7.6, "rms_fermi_velocity_1e5_m_per_s": 11.9, "resistivity_times_mean_free_path_1e-16_ohm_m2": 10.3, "lowest_plasma_frequency_eV": 7.41, "highest_plasma_frequency_eV": 7.69, "resistivity_times_mean_free_path_along_best_axis_1e-16_ohm_m2": 10.3, "resistivity_times_mean_free_path_along_worst_axis_1e-16_ohm_m2": 10.4}, "ground_state": {"method": "r²SCAN", "program": "dft", "energy_above_hull_meV_per_atom": 91, "magnetic_order": "none"}, "notes_on_the_results": {"notes": ["The plasma frequency is 7.69 eV in the ab plane and 7.41 along c, with a root mean square of 7.60. On their own k-mesh, these sums have 0.27 states per eV and atom at the Fermi level.", "The resistivity times λ is 10.4 × 10⁻¹⁶ Ω m² in the ab plane and 10.3 along c, with a harmonic mean of 10.3."]}, "run_times": {"this_property": ["r²SCAN single point with band energies, 3 runs (4 atoms, 576 k-points): from 8 s (bands at 108 k-points) to 14 s (bands at 320 k-points) on 4 vCPUs (AMD EPYC), summing to 33 s.", "BoltzTraP2, band interpolation and Boltzmann transport, 2 runs (4 atoms): 10 s (4 bands, 256 irreducible k-points) and 12 s (3 bands, 108 irreducible k-points) on 4 vCPUs (Intel Xeon).", "Together these used 3.7 vCPU-minutes."]}}